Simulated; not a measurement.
{"material": "amorphous C₅₄Si₂₈N₁₈ at 2.683 g/cm³", "family": "covalent amorphous films", "design": {"base": "C", "second": "N", "second_percent": 18, "third": "Si", "third_percent": 28, "fourth": null, "fourth_percent": 0, "packing": 90}, "nominal_atomic_percent": {"C": 54.0, "N": 18.0, "Si": 28.0}, "method": "One cell of this glass, which learned potentials quenched from the melt and DFT then relaxed. One cell's values scatter about the glass's. Springs hindered gas molecules from forming while it was hot, and where there is Si they also hinder any O from bonding to C or H. The density is an input. So fast a quench leaves far more dangling bonds than a real film has, and the composition may really crystallise or unmix. VASP then calculated the cells in r²SCAN+rVV10 at one k-point, without spin. A learned potential proposes how the ions follow a strain or a field, and directions in which it slides are pinned. That can leave one cell's modulus a fifth too high. The moduli are Voigt's averages, an upper bound. Neighbours are counted within 0.4 Å of the sum of their covalent radii but not across four-membered rings, and their means are over the atoms other than hydrogen. The mean bond length averages each kind of bond's median, and leaves out bonds to hydrogen. The formation energy is from the elements' crystals and molecules, with no correction. The electrons' responses are plain r²SCAN's. The spectrum is of independent electrons on a finer mesh, with the empty bands raised by HSE06's shift. The index is at 633 nm, from ε∞ in a finite field, with that spectrum's dispersion.", "check_against_measurements": {"summary": "Against measurements on deposited films, at their measured densities, this method's mean error, and its root-mean-square error in a change, were: Young's modulus 15% high and 31% (9 cases, and 4 with no value); index 31% high and 76% (10 cases, and 7 with no value); dielectric constant κ 4% low and 23% (13 cases, and 1 with no value). Over amorphous materials of all sorts, they were 1% high and 2% for 50 bond lengths, and 1% high and 13% for 53 coordination numbers. The index did no better than predicting no change. No formation energy or thermal conductivity was compared.", "properties": {"Young's modulus": {"bar": "missed, with an error in a change of 31%, against a bar of 22% and 143% for predicting no change", "least_change_taken_as_resolved": "37%"}, "dielectric constant κ": {"bar": "missed, with an error in a change of 23%, against a bar of 15% and 40% for predicting no change", "least_change_taken_as_resolved": "27%"}, "mean bond length": {"bar": "missed, with an error in a change of 2.7% among films, against a bar of 2% and 22% for predicting no change", "least_change_taken_as_resolved": "4%"}, "mean coordination number": {"bar": "missed, with an error in a change of 13% (15% among films), against a bar of 10% and 69% for predicting no change", "least_change_taken_as_resolved": "17%"}}, "failed": {"refractive index": "an error in a change of 76%, against a bar of 3.5% and 18% for predicting no change"}}, "atoms_in_the_cell": {"C": 54, "N": 18, "Si": 28}, "density_g_per_cm3": 2.683, "youngs_modulus_gpa": 271.084, "mean_coordination": 3.4, "mean_bond_length_angstrom": 1.702, "formation_energy_ev_per_atom": 0.034, "pressure_gpa": -4.232, "bulk_modulus_gpa": 153.616, "shear_modulus_gpa": 112.401, "hse06_gap_between_levels_at_gamma_ev": 1.122, "failures": ["It gave no response to a field. The electrons didn't reach self-consistency."], "structure_from_the_learned_potential": {"cubic_cell_side_angstrom": 10.145, "positions_angstrom": {"C": [[1.906, 2.72, 0.839], [6.852, 0.778, 5.231], [2.346, 6.097, 6.613], [4.365, 8.352, 4.034], [0.162, 3.034, 2.728], [10.034, 4.355, 0.592], [9.012, 3.711, 7.756], [6.62, 10.075, 3.009], [6.36, 9.85, 4.463], [8.51, 2.671, 4.409], [7.496, 1.744, 4.317], [1.801, 1.796, 5.603], [2.974, 9.477, 2.279], [5.268, 10.044, 2.366], [8.956, 3.522, 3.242], [0.668, 8.598, 7.615], [7.186, 1.311, 3.012], [0.733, 2.047, 3.443], [7.572, 1.991, 1.908], [7.914, 3.312, 8.719], [2.474, 3.312, 9.619], [2.217, 0.014, 3.34], [7.812, 9.04, 2.502], [2.301, 9.664, 4.664], [8.368, 2.457, 9.872], [2.166, 1.514, 1.455], [8.771, 9.16, 3.626], [3.202, 8.646, 4.947], [6.451, 0.873, 6.561], [4.652, 1.093, 1.651], [0.556, 2.115, 4.852], [3.484, 4.988, 3.413], [7.527, 1.459, 0.564], [5.516, 3.107, 9.495], [3.624, 6.734, 6.527], [8.792, 3.535, 0.724], [4.886, 5.86, 6.427], [5.69, 9.932, 7.138], [1.75, 1.261, 2.838], [5.438, 8.954, 4.942], [9.498, 1.198, 7.397], [9.274, 9.312, 4.744], [9.311, 2.46, 6.869], [8.265, 3.22, 1.96], [1.703, 0.255, 5.821], [6.522, 3.657, 8.565], [9.532, 2.572, 5.424], [3.272, 4.028, 4.592], [0.931, 3.687, 1.634], [4.314, 9.235, 2.842], [5.056, 8.995, 6.289], [3.653, 8.289, 6.392], [3.224, 0.476, 1.196], [4.441, 2.218, 2.689]], "N": [[9.848, 10.078, 10.132], [6.151, 3.799, 5.571], [6.212, 6.239, 3.51], [4.008, 6.959, 1.596], [8.211, 5.668, 5.393], [4.648, 8.626, 9.6], [4.775, 5.756, 9.338], [2.882, 0.505, 8.398], [0.78, 5.171, 4.358], [2.002, 8.408, 10.064], [9.458, 7.328, 10.094], [7.522, 6.317, 8.146], [4.359, 2.791, 7.086], [8.853, 6.28, 2.576], [7.42, 9.016, 9.421], [1.854, 2.812, 6.68], [6.717, 6.896, 0.747], [1.32, 6.545, 1.855]], "Si": [[10.081, 9.881, 6.332], [2.958, 2.293, 8.012], [5.933, 5.503, 8.082], [5.712, 1.496, 0.101], [5.867, 9.687, 8.963], [2.354, 9.463, 7.24], [9.909, 6.185, 1.174], [0.387, 8.613, 9.481], [5.035, 7.096, 0.249], [4.481, 4.089, 5.94], [1.705, 5.168, 2.834], [4.175, 4.217, 9.997], [8.791, 5.557, 7.075], [7.788, 7.332, 9.548], [6.476, 5.499, 5.132], [9.86, 1.421, 9.193], [2.454, 7.77, 1.452], [4.328, 3.889, 2.134], [1.848, 4.486, 5.681], [9.209, 5.285, 3.986], [6.098, 2.659, 6.956], [8.215, 9.847, 0.61], [3.224, 9.636, 9.777], [4.511, 6.588, 3.232], [0.755, 6.803, 7.136], [7.338, 7.086, 2.381], [0.598, 3.607, 9.115], [3.253, 2.189, 4.114]]}}, "structure_relaxed_by_dft": {"cubic_cell_side_angstrom": 10.145, "positions_angstrom": {"C": [[1.911, 2.728, 0.834], [6.844, 0.792, 5.227], [2.373, 6.034, 6.621], [4.372, 8.346, 4.028], [0.187, 3.055, 2.713], [10.06, 4.391, 0.599], [8.85, 3.654, 7.608], [6.634, 10.072, 3.001], [6.363, 9.854, 4.46], [8.518, 2.676, 4.403], [7.506, 1.753, 4.311], [1.786, 1.766, 5.6], [2.98, 9.462, 2.261], [5.272, 10.034, 2.375], [8.975, 3.529, 3.236], [0.661, 8.518, 7.637], [7.179, 1.326, 2.995], [0.739, 2.042, 3.413], [7.572, 2.001, 1.898], [7.881, 3.29, 8.672], [2.471, 3.332, 9.627], [2.163, 10.124, 3.296], [7.806, 9.052, 2.498], [2.281, 9.642, 4.654], [8.39, 2.47, 9.843], [2.149, 1.496, 1.424], [8.761, 9.15, 3.628], [3.214, 8.661, 4.942], [6.447, 0.869, 6.567], [4.647, 1.09, 1.661], [0.566, 2.107, 4.827], [3.504, 4.994, 3.438], [7.545, 1.465, 0.541], [5.543, 3.162, 9.596], [3.606, 6.712, 6.513], [8.823, 3.527, 0.72], [4.922, 5.883, 6.408], [5.695, 9.919, 7.137], [1.675, 1.186, 2.78], [5.443, 8.945, 4.937], [9.483, 1.188, 7.395], [9.241, 9.289, 4.762], [9.277, 2.454, 6.832], [8.285, 3.225, 1.947], [1.675, 0.228, 5.816], [6.511, 3.702, 8.653], [9.541, 2.554, 5.403], [3.306, 4.031, 4.615], [0.935, 3.7, 1.61], [4.316, 9.223, 2.837], [5.066, 8.972, 6.288], [3.654, 8.282, 6.396], [3.237, 0.471, 1.19], [4.43, 2.208, 2.702]], "N": [[9.864, 10.107, 10.112], [6.172, 3.81, 5.657], [6.216, 6.235, 3.492], [4.004, 6.937, 1.596], [8.203, 5.695, 5.353], [4.649, 8.624, 9.597], [4.727, 5.772, 9.315], [2.872, 0.484, 8.386], [0.791, 5.172, 4.354], [2.007, 8.404, 10.067], [9.442, 7.362, 10.117], [7.515, 6.318, 8.144], [4.349, 2.8, 7.128], [8.845, 6.288, 2.567], [7.411, 9.033, 9.413], [1.851, 2.78, 6.654], [6.704, 6.9, 0.727], [1.323, 6.557, 1.877]], "Si": [[10.058, 9.833, 6.36], [2.916, 2.279, 8.026], [5.918, 5.504, 8.07], [5.726, 1.518, 0.116], [5.86, 9.702, 8.969], [2.329, 9.412, 7.235], [9.908, 6.206, 1.181], [0.392, 8.638, 9.484], [5.02, 7.095, 0.239], [4.49, 4.116, 5.993], [1.729, 5.168, 2.839], [4.156, 4.233, 9.999], [8.764, 5.525, 7.042], [7.784, 7.345, 9.54], [6.481, 5.489, 5.123], [9.902, 1.484, 9.157], [2.454, 7.764, 1.453], [4.278, 3.88, 2.13], [1.857, 4.452, 5.677], [9.215, 5.305, 3.977], [6.113, 2.657, 7.029], [8.251, 9.866, 0.586], [3.227, 9.638, 9.771], [4.519, 6.58, 3.238], [0.792, 6.561, 7.479], [7.332, 7.09, 2.361], [0.734, 4.061, 9.026], [3.355, 2.206, 4.209]]}}, "run_times": ["melt and quenches on learned NEPs in LAMMPS, and an anneal on PET-MAD-S 1.6, 6 runs (100 atoms): 5,370 to 5,558 s each on 4 vCPUs (AMD EPYC).", "r²SCAN+rVV10 relaxation in VASP, 4 runs (100 atoms): 353 to 872 s each on 16 vCPUs (AMD EPYC, Intel Xeon).", "r²SCAN response to a field in VASP, with no result, 2 runs: 46 to 2,976 s each on 16 vCPUs (AMD EPYC).", "r²SCAN+rVV10 elastic constants in VASP, 4 runs (100 atoms): 578 to 1,001 s each on 16 vCPUs (AMD EPYC, Intel Xeon).", "HSE06 levels in VASP, 3 runs (100 atoms): 48 to 136 s each on 16 vCPUs (AMD EPYC, Intel Xeon).", "r²SCAN optical spectrum in VASP, 3 runs (100 atoms): 269 to 655 s each on 16 vCPUs (AMD EPYC).", "r²SCAN response to a field in VASP (100 atoms): 1,437 s on 16 vCPUs (AMD EPYC).", "r²SCAN+rVV10 force constants in VASP (100 atoms): 682 s on 16 vCPUs (AMD EPYC)."]}